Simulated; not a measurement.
{"formula": "Sc2Si2O7", "space_group": "Fd-3m", "property": "doping limits", "method": {"name": "r²SCAN supercells of the charged native defects, at one k-point, corrected for their size, and set against HSE06's band edges", "program": "VASP 6.6.1, with our DFT code for the band edges and the permittivity, and pydefect 0.10.1 for the correction", "known_error": "Where two crystals' limits differed by 0.75 eV or more, the one with the lower value had reached the higher measured carrier density in 26 of 26 p-type pairs, mostly against three oxides, and 36 of 47 n-type ones, and in wide gaps the limits can be too hopeful by 0.7 eV or more."}, "notes": ["The limits are from vacancies of Sc, Si and O; interstitial Sc, Si and O; the antisites O on Sc, O on Si, Sc on O, Si on O, Si on Sc and Sc on Si. Net charges are in brackets, with any spin. With its electrons paired, each is taken at its usual charges, or, if it has none, at growing charges of both signs, up to one that is too great for it, and beyond 4 only as far as its ions' full charges lead. Unpaired electrons are tried where one of those states has a level for them. A listed state needn't be the defect's stable one anywhere in the gap, and at a high charge may include carriers that the host traps beside it. The supercell has 88 atoms, and its images lie 9.3 Å apart. There, at one mean-value k-point, away from Γ, VASP relaxed 102 defect structures with PBEsol, and then, with r²SCAN, each defect's best at each charge that it held. A relaxation stops, often at its first step in the second functional, once it is predicted to gain under 4 meV more in the first or 8 meV in the second, and that gain is counted. One that runs out of steps may have up to 50 meV left. The size correction (after Kumagai and Oba) uses a static permittivity of 23.", "A limit is the Fermi level at which the first of these native defects costs nothing, and says nothing of whether a dopant dissolves or is shallow.", "The remaining notes are on the crystal's structure and ground state.", "The measured crystal that matches it was made under high pressure, and may be only metastable at normal pressure.", "A real form can lie above another if it is made at high pressure or temperature. DFT can also misrank two forms, as r²SCAN puts rutile above anatase, and hcp Co above bcc.", "The gap in r²SCAN is typically 20 to 30% too narrow, by our tests."], "caution": "Some of these results are doubtful; see the notes after them.", "values": {"host_band_gap_eV": 5.67, "p_type_limit_above_valence_band_eV": 1.21, "n_type_limit_below_conduction_band_eV": 1.16, "growth_for_these_limits": "the best for each doping"}, "structure": {"origin_choice": 2, "cell": {"a": 9.286}, "sites": [["Sc", "16c", 0, 0, 0], ["Si", "16d", 0.5, 0.5, 0.5], ["O", "8a", 0.125, 0.125, 0.125], ["O", "48f", 0.4261, 0.125, 0.125]], "relaxed_in": "r²SCAN", "starting_structure": "a measured one from the Crystallography Open Database"}, "ground_state": {"method": "r²SCAN", "program": "our DFT code", "energy_above_hull_meV_per_atom": 68, "magnetic_order": "none"}, "notes_on_the_results": {"notes": ["Aligned by the mean electrostatic potential, HSE06's valence-band top lies 0.78 eV below r²SCAN's, and its conduction-band bottom 0.55 eV above r²SCAN's, whose gap is 4.35 eV with the supercell's settings. The chemical potentials are bounded by the crystal's competing phases, calculated in our DFT code with r²SCAN at 0 K, and by O₂ at 1000 K and 1 bar, with free energies from CODATA and the NIST-JANAF tables. Any lower form of its own formula is ignored. These energies put the crystal 37 meV per atom above its competing phases of other formulas, so it is taken as level with them, which narrows the chemical potentials' range or fixes them.", "p-type limit: 1.21 eV, counted from the valence-band top into the gap. With the Fermi level there, the O vacancy (2+) costs nothing. This is with chemical potentials, counted from the elements at 0 K, of −8.04 eV for Sc, −6.86 eV for Si and −1.10 eV for O, in equilibrium with O₂ gas at 1000 K and 1 bar, solid SiO₂ from the Materials Project and solid Sc₂SiO₅ from the Materials Project.", "In that growth, with the Fermi level at the valence-band top, the formation energies, in the order in which the donors would pin it, are −2.41 eV for the O vacancy (2+), −3.49 eV for Si on O (6+), −1.13 eV for interstitial Si (4+), −0.67 eV for Sc on O (5+), 0.30 eV for Si on O (5+, spin 1/2), 0.20 eV for Si on Sc (+), 1.04 eV for interstitial Sc (3+), 2.30 eV for Sc on O (4+, spin 1/2), 3.15 eV for Si on O (4+), 5.59 eV for Sc on O (3+), 6.65 eV for O on Si (3+, spin 1/2), 6.95 eV for Si on O (3+, spin 1/2), 4.83 eV for interstitial Sc (2+, spin 1/2), 7.46 eV for O on Si (2+, spin 1), 9.57 eV for Sc on O (2+, spin 1/2), 9.72 eV for Si on O (2+), 8.43 eV for O on Si (+, spin 1/2), 8.45 eV for O on Sc (+) and 13.79 eV for Sc on O (+, spin 1). Around the O vacancy (2+), its 2 nearest Si (at first 1.78 Å away) move about 0.25 Å outwards.", "n-type limit: 1.16 eV, counted from the conduction-band bottom into the gap. With the Fermi level there, the Sc vacancy (3−) costs nothing. This is with chemical potentials, counted from the elements at 0 K, of −2.89 eV for Sc, 0.00 eV for Si and −4.53 eV for O, in equilibrium with elemental Si, solid SiO₂ from the Materials Project and solid Sc₂SiO₅ from the Materials Project.", "In that growth, with the Fermi level at the conduction-band bottom, the formation energies, in the order in which the acceptors would pin it, are −3.48 eV for the Sc vacancy (3−), −0.74 eV for O on Sc (5−), −0.21 eV for the Si vacancy (4−), 0.87 eV for O on Sc (4−, spin 1/2), 3.45 eV for O on Si (6−), 0.74 eV for Sc on Si (−), 1.64 eV for the Sc vacancy (2−, spin 1/2), 3.05 eV for O on Sc (3−), 5.39 eV for O on Si (5−, spin 1/2), 3.46 eV for the Si vacancy (3−, spin 1/2), 2.40 eV for interstitial O (2−), 6.96 eV for O on Si (4−), 6.17 eV for Si on O (2−), 10.11 eV for O on Si (3−, spin 1/2), 12.01 eV for Sc on O (3−), 8.22 eV for O on Sc (2−, spin 1/2), 4.99 eV for interstitial O (−, spin 1/2), 12.24 eV for O on Si (2−), 7.47 eV for Si on O (−, spin 1/2), 10.76 eV for Sc on O (−), 11.41 eV for O on Sc (−) and 15.62 eV for O on Si (−, spin 1/2). Where a defect costs more at a greater charge, by these energies it never takes that charge with the Fermi level in the gap. Around the Sc vacancy (3−), its 8 nearest O (at first 2.01 to 2.32 Å away) move about 0.1 Å outwards.", "HSE06 often falls short in a gap this wide. DD-RSH-CAM, a hybrid whose exact exchange follows the crystal's screening in r²SCAN, puts the band edges 7.2 eV apart, by our DFT code and without spin–orbit coupling. In oxides that is often 0.5 eV or more too wide. With its edges in place of HSE06's, the same defects would give a p-type limit of 2.05 eV and an n-type limit of 1.89 eV. In our tests on four oxides and nitrides, published n-type limits lay within about 0.2 eV of DD-RSH-CAM's, and three p-type ones between the two hybrids'.", "O on Sc (3+), O on Sc (2+) and O on Si (4+) are left out, since each doesn't hold that charge here, and takes electrons from the valence band or from distant atoms. Interstitial Si (3+), Sc on O (2−), Sc on O (4−), Si on O (4−) and Si on O (3−) are left out, since each doesn't hold that charge here, and gives electrons to the conduction band or to distant atoms. Whether a defect holds a charge was tested only in PBEsol or r²SCAN, so a state that is left out might be held with the Fermi level between r²SCAN's band edge and HSE06's. A hole or an electron in a wide orbital that is made of a band's own states is taken to move with that band's edge from r²SCAN to HSE06. The formation energies above include that change, which is 1.56 eV for O on Sc (+), 0.78 eV for the Sc vacancy (2−, spin 1/2), 0.78 eV for O on Sc (2−, spin 1/2), 1.09 eV for Sc on O (−) and 2.19 eV for Sc on O (3−).", "The remaining notes are on the crystal's structure and ground state.", "The crystal lies 68 meV per atom above another structure of this formula, a measured one (COD 1528085) in space group C2/m."]}, "run_times": {"this_property": ["Our DFT code, r²SCAN single point (22 atoms, 4×4×4 k-mesh): 7 s on 4 vCPUs (AMD EPYC).", "Our DFT code, HSE06 single point with band energies (22 atoms, 3×3×3 k-mesh, bands at 3 k-points): 28 s on 16 vCPUs (AMD EPYC).", "Our DFT code, r²SCAN single point with band energies (22 atoms, 5×5×5 k-mesh, bands at 4 k-points): 4 s on 4 vCPUs (Intel Xeon 6975P-C).", "Our DFT code, r²SCAN DFPT Γ-point phonons, permittivity and Born charges with their ground state (22 atoms, 4×4×4 k-mesh, further k-points of its own for the field's response): 33 s on 16 vCPUs (AMD EPYC).", "pydefect, finite-size charge corrections, 146 runs: 2 to 3 s each on 4 vCPUs, summing to 5.4 min.", "Our DFT code, r²SCAN DFPT permittivity and Born charges with their ground state (22 atoms, 4×4×4 k-mesh, further k-points of its own for the field's response): 9 s on 16 vCPUs (AMD EPYC).", "Our DFT code, RPA@r²SCAN dielectric matrix at one q-point with its ground state (22 atoms, 4 k-points, 835 empty bands, 150 eV screening cutoff): 15 s on 16 vCPUs (AMD EPYC).", "Our DFT code, DD-RSH-CAM single point (22 atoms, 3×3×3 k-mesh): 8 s on 16 vCPUs (Intel Xeon 6975P-C).", "Our DFT code, DD-RSH-CAM's screened stand-in single point with band energies (22 atoms, 3×3×3 k-mesh, bands at 3 k-points): 40 s on 16 vCPUs (AMD EPYC).", "Its runs, timed or not, include those on the perfect crystal, and any on an element, but not those behind its hull of competing phases."]}}